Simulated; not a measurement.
{"formula": "CdBeTe2", "space_group": "Pmn2_1", "property": "band gap", "method": {"name": "HSE06, without phonons or spin–orbit coupling, but for the values that name the coupling", "program": "dft", "known_error": "In our tests on 150 semiconductors to which it gave 1 to 4 eV, HSE06 missed the measured gap by 0.3 eV on average, and was up to about 1 eV too narrow in ionic ones."}, "notes": ["The change that spin–orbit coupling makes to the gap is from HSE06 made self-consistent with it.", "In our tests on 16 gaps under 4 eV, HSE06 with the coupling was 0.2 eV narrower than measured on average, and it can be 1 eV narrower in an ionic crystal.", "Coordinates of k are in the reciprocal axes of the conventional cell."], "values": {"band_gap_eV": 2.3, "gap_type": "direct", "valence_top_at": "Γ", "conduction_bottom_at": "Γ", "least_direct_gap_eV": 2.3, "band_gap_with_spin_orbit_eV": 2.09, "least_direct_gap_with_spin_orbit_eV": 2.09}, "structure": {"cell": {"a": 4.235, "b": 8.678, "c": 6.062}, "sites": [["Cd", "2a", 0, 0.1442, 0], ["Be", "2a", 0, 0.6098, -0.0005], ["Te", "2a", 0, 0.4031, 0.277], ["Te", "2a", 0, 0.8522, 0.2005]], "relaxed_in": "r²SCAN+rVV10", "starting_structure": "a calculated one from the Alexandria database"}, "ground_state": {"method": "r²SCAN+rVV10", "program": "dft", "energy_above_hull_meV_per_atom": 39, "band_gap_eV": 1.87, "band_gap_with_spin_orbit_eV": 1.69, "magnetic_order": "none"}, "notes_on_the_results": {"notes": ["The valence bands are as high at the zone-boundary point k = (0, 0.5, 0), to within 0.01 eV.", "The remaining notes are on the crystal's structure and ground state.", "Another structure of this formula, one built by analogy in space group I-42d, lies 21 meV per atom below the crystal."]}, "run_times": {"this_property": ["HSE06 single point with band energies, 2 runs (8 atoms): 16 s (16 k-points, bands at 2 k-points) and 28 s (54 k-points, bands at 4 k-points) on 16 vCPUs (AMD EPYC).", "HSE06+SOC single point with band energies (8 atoms, 16 k-points, bands at 2 k-points): 90 s on 16 vCPUs (AMD EPYC).", "Together these used 36 vCPU-minutes."]}}